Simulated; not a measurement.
{"formula": "KAcTiS4", "space_group": "P2_1/m", "property": "band gap", "method": {"name": "HSE06, without phonons or spin–orbit coupling, but for the values that name the coupling", "program": "dft", "known_error": "In our tests on 150 semiconductors to which it gave 1 to 4 eV, HSE06 missed the measured gap by 0.3 eV on average, and was up to about 1 eV too narrow in ionic ones."}, "notes": ["HSE06's band edges were sought on its k-mesh, at points where the ground state's bands lie at or near their edges, and where its own levels pointed to a narrower gap. So a place that symmetry doesn't fix is usually taken from those bands, and is only rough.", "The change that spin–orbit coupling makes to the gap is from HSE06 made self-consistent with it.", "Coordinates of k are in the reciprocal axes of the conventional cell."], "structure": {"cell": {"a": 6.984, "b": 6.686, "c": 8.688, "beta": 107.73}, "sites": [["K", "2e", 0.216, 0.25, 0.4313], ["Ac", "2e", 0.267, 0.25, 0.9442], ["Ti", "2e", 0.7115, 0.25, 0.8018], ["S", "2e", 0.8973, 0.25, 0.0648], ["S", "2e", 0.9141, 0.25, 0.6458], ["S", "4f", 0.5041, 0.0075, 0.235]], "relaxed_in": "r²SCAN+rVV10", "starting_structure": "a calculated one from the Alexandria database"}, "values": {"band_gap_eV": 3.14, "gap_type": "indirect", "valence_top_at": "near k = (0.35, 0, 0.32)", "conduction_bottom_at": "zone-boundary point k = (0.5, 0, 0)", "least_direct_gap_eV": 3.23, "least_direct_gap_at": "near k = (0.25, 0, 0.06)", "band_gap_with_spin_orbit_eV": 3.14, "least_direct_gap_with_spin_orbit_eV": 3.22}, "ground_state": {"method": "r²SCAN+rVV10", "program": "dft", "energy_above_hull_meV_per_atom": 12, "band_gap_eV": 2.5, "band_gap_with_spin_orbit_eV": 2.5, "magnetic_order": "none"}, "notes_on_the_results": {"notes": ["At their nearest, the two edges' k-points lie 0.24 Å⁻¹ apart."]}, "run_times": {"this_property": ["HSE06 single point with band energies (14 atoms, 24 k-points, bands at 7 k-points): 21 s on 32 vCPUs (Intel Xeon).", "HSE06 single point with band energies (14 atoms, 12 k-points, bands at 4 k-points): 21 s on 16 vCPUs (Intel Xeon).", "HSE06+SOC single point with band energies (14 atoms, 12 k-points, bands at 4 k-points): 7.9 min on 32 vCPUs (Intel Xeon).", "Together these used 4.5 vCPU-hours."]}}